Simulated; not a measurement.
{"molecule": "Hf(vinyl)Cl3", "what": "How trichloro(vinyl)hafnium ionises, takes up an electron and breaks into ions, in the gas", "formula": "C2H3Cl3Hf", "ligands": {"vinyl": "vinyl"}, "about": "Each species is calculated as one molecule in vacuum, in its lowest form found. Molecules are chosen to fill series, and some have never been made.", "series": ["The ions of M(vinyl)Cl3, in the gas", "The ions of HfCl3X, in the gas", "The ions of Hf(vinyl)X3, in the gas", "The ions of Hf(vinyl)₄₋ₙClₙ, in the gas", "Ions by the loss of vinyl from M(vinyl)Cl3, in the gas", "Ions by the loss of X from HfCl3X, in the gas", "Ions by the loss of vinyl from Hf(vinyl)X3, in the gas", "Ions by the loss of Cl from M(vinyl)Cl3, in the gas", "Ions by the loss of Cl from HfCl3X, in the gas", "Ions by the loss of X from Hf(vinyl)X3, in the gas"], "method": {"program": "PySCF 2.15.1, with density fitting. Our own code converges most of its orbitals, by direct minimisation, moves the atoms, and does some of its sums in a faster order.", "structures": "Relaxed in ωB97X-D3(BJ) and def2-TZVP (def2-SVP on C and H past 12 atoms), with core potentials beyond Kr, and with diffuse s and p functions for an anion. Differences of its forces gave the harmonic vibrations. Hirshfeld's charges and spins rest on spherical, spin-restricted Hartree–Fock atoms in their ground configurations, with fractional fillings.", "search": "A neutral's shapes, conformers and spins were searched with the learned potential OrbMol-v2, and then with DFT. Each ion was relaxed in its likely spins, first in def2-SVP, from the neutral's structure, from forms that the potential proposed and, with up to 8 atoms, from stretched and bent ones. It's the lowest form that any start reached, even if its bonds changed. Other isomers weren't searched for, and may lie lower. For Hf(vinyl)Cl2⁻, a low form with other bonds that the search had passed over was then tried in ωB97M-V. Whatever its spin, such a further form is given only if, with the shared terms, it's over 0.05 eV below the first in ωB97M-V, and below it in another functional too.", "energies": "Differences of single points on those structures, with all electrons and scalar relativity (X2C), in x2c-TZVPPall with diffuse s, p and d functions (on H, x2c-TZVPall with a diffuse s). Each electronic state is the lowest found in ωB97X-D3(BJ), and the other methods start from it. Open shells are unrestricted, and so is a singlet where that was found to lower it. The main method is ωB97M-V, whose VV10 term is added after convergence, and B2GP-PLYP is a double hybrid. Each species has the spin that is lowest in ωB97M-V, unless all three other functionals put another lower. PBE0, and r²SCAN more so, tend to spread a hole or an extra electron too widely, which makes such ions too stable. An anion counts only if it holds its electron, in ωB97M-V and at its own structure, since the energy of one that doesn't depends on the basis.", "CCSD(T)": "On BHandHLYP's determinant of the same state, in x2c-QZVPPall with diffuse s to f functions (on H, x2c-TZVPPall with diffuse s and p). The empty orbitals are cut to the natural ones with fillings over about 10⁻⁴, and MP2 adds the rest. The valence is correlated, with the outer core of groups 1 to 12 and the filled d shell of groups 13 and 14. It isn't extrapolated to a complete basis.", "shared_terms": "Every method's value includes the same spin–orbit shift, from two-component X2C with Boettger's screening, in a split-valence basis, with 30% exact and 70% non-collinear Slater exchange, whose spin part is scaled where a transition metal's spin would otherwise change. In tests that scaling itself lowered a state by up to 0.14 eV (2% of an ionisation energy), and which states had it isn't recorded. The shift can also miss much of a degenerate level's lowering, which matters most in small radicals of heavy metals. Adiabatic values and thresholds are for 0 K, with the same unscaled zero-point energies. Vertical ones have none. An affinity is positive where the anion lies below the neutral.", "neutrals_whose_search_was_refined_in_PBE0-D3(BJ)_in_dft": ["Hf(vinyl)Cl3", "HfCl3", "C2H3"]}, "checks_against_measurements": ["On 24 measured vertical ionisation energies of transition metals' compounds (d⁰ and d¹⁰ halides and oxides, metallocenes and two carbonyls), ωB97M-V is off by a mean of 0.22 eV (2.3%), which passes the limit of 5% that was set beforehand, as do its trends. It had no case like this one, so this counts as unchecked.", "On 23 measured adiabatic ionisation energies of transition metals' compounds (small oxides, carbonyls, Cp compounds and three monofluorides), ωB97M-V is off by a mean of 0.22 eV (2.9%), which passes the limit of 5% that was set beforehand, as do its trends. It had no case like this one, so this counts as unchecked.", "On 36 measured adiabatic electron affinities of transition metals' compounds (mostly oxides and carbonyls, with only two halides), ωB97M-V is off by a mean of 0.20 eV (9.8%), which passes the limit of 12% that was set beforehand, as do its trends. It had no case like this one, so this counts as unchecked.", "On 14 measured vertical detachment energies (two thirds of them of metal halides' closed-shell anions), ωB97M-V is off by a mean of 0.13 eV (2.7%), but that is too few to judge. It gave no value for 1 more. Its mean signed error is -2.0%, and its largest is 0.22 eV. Its differences between related molecules are 17% off, and 5 of the 5 that are clearly not zero have the right sign. The other methods' mean errors are PBE0-D3(BJ) 11.1% on 14, r²SCAN-D4 15.0% on 14, B2GP-PLYP-D3(BJ) 5.4% on 14, CCSD(T) 1.2% on 14.", "On 16 measured thresholds of dissociative ionisation (of halomethanes, three hydrides and three carbonyls), ωB97M-V is off by a mean of 0.25 eV (2.1%), which passes the limit of 3% that was set beforehand, as do its trends. It had no case like this one, so this counts as unchecked.", "Vertical affinities and the other thresholds have no check of their own."], "check_of_the_search": "120 of these molecules, of up to 25 atoms, were drawn at random and calculated again from other starts, with twice the search. Of 63 main-group ones, 59 kept their ionisation energies and adiabatic affinity within 0.05 eV (about 0.5% of an ionisation energy), and in 1 a value changed by over 0.2 eV or only one search found the ion. Of 57 with a transition metal, 54 kept their ionisation energies and adiabatic affinity within 0.05 eV (about 0.5% of an ionisation energy), and in none a value changed by over 0.2 eV or only one search found the ion.", "check_in_a_second_code": "Psi4 1.11 repeated ωB97M-V's single points for 56 small molecules drawn at random, from its own first guess and with no search for the electronic state. Of 99 adiabatic ionisation energies and affinities, 88 agree within 0.02 eV (about 0.2% of an ionisation energy, or 1% of an affinity), and 9 differ by over 0.1 eV. In 8 of those Psi4's total energies are the higher, as they would be if it stopped in a higher state. The median difference is 0.3 meV. ", "ionisation": {"vertical_ionisation_energy": {"eV": {"ωB97M-V": 10.5, "PBE0-D3(BJ)": 10.35, "r²SCAN-D4": 10.17, "B2GP-PLYP-D3(BJ)": 10.54, "CCSD(T)": 10.71}, "agreement": "They agree on its sign, and span 0.54 eV (5% of ωB97M-V's).", "of_which_eV": {"spin–orbit": -0.01}}, "adiabatic_ionisation_energy": {"eV": {"ωB97M-V": 9.44, "PBE0-D3(BJ)": 9.33, "r²SCAN-D4": 9.24, "B2GP-PLYP-D3(BJ)": 9.44, "CCSD(T)": 9.54}, "agreement": "They agree on its sign, and span 0.30 eV (3% of ωB97M-V's).", "of_which_eV": {"zero-point": -0.06, "spin–orbit": 0.01}}, "the_ion's_relaxation_from_the_neutral's_structure_in_ωB97M-V_eV": -1.02, "the_orbital_that_is_emptied_in_ωB97M-V": {"percent_on": {"C 2p": 86, "Cl 3p": 7, "beyond the free atoms' filled and partly filled shells": 4}, "rms_radius_Å": 1.6, "without_that_electron_it_is_a": "doublet"}}, "attachment": {"vertical_electron_affinity": {"eV": {"ωB97M-V": 0.59, "PBE0-D3(BJ)": 0.68, "r²SCAN-D4": 0.71, "B2GP-PLYP-D3(BJ)": 0.48, "CCSD(T)": 0.51}, "agreement": "They agree on its sign, and span 0.23 eV (39% of ωB97M-V's).", "of_which_eV": {"spin–orbit": 0.02}}, "adiabatic_electron_affinity": {"eV": {"ωB97M-V": 0.93, "PBE0-D3(BJ)": 0.9, "r²SCAN-D4": 0.93, "B2GP-PLYP-D3(BJ)": 0.82, "CCSD(T)": 0.91}, "agreement": "They agree on its sign, and span 0.11 eV (12% of ωB97M-V's).", "of_which_eV": {"zero-point": 0.03, "spin–orbit": -0.01}}, "anion's_vertical_detachment_energy": {"eV": {"ωB97M-V": 1.78, "PBE0-D3(BJ)": 1.78, "r²SCAN-D4": 1.81, "B2GP-PLYP-D3(BJ)": 1.67, "CCSD(T)": 1.69}, "agreement": "They agree on its sign, and span 0.14 eV (8% of ωB97M-V's).", "of_which_eV": {"spin–orbit": 0.01}}, "the_ion's_relaxation_from_the_neutral's_structure_in_ωB97M-V_eV": -0.34, "the_extra_electron's_orbital_in_the_relaxed_anion_in_ωB97M-V": {"percent_on": {"Hf 5d": 63, "Hf 6s": 14, "Cl 3p": 7, "C 2p": 7, "beyond the free atoms' filled and partly filled shells": 9}, "rms_radius_Å": 1.9, "without_that_electron_it_is_a": "singlet"}}, "breaking": {"a_threshold_is": "The least energy that an electron has to bring, for two parts at rest in their lowest forms. An ion can appear later than that, since no barrier or rate of breaking is calculated, and attachment happens only at the molecule's resonances, which aren't calculated either. A negative threshold means that the step gives out energy. To break a bond into neutrals or an ion pair, an electron usually has to excite the molecule first, which can take several eV more than the energy given. Only the breaks that are listed were calculated, and another, such as one within a ligand or the loss of H2 or HX, may need less.", "breaks": [{"parts": [{"species": "HfCl3", "name": "hafnium trichloride", "spins": {"HfCl3": "doublet", "HfCl3⁺": "singlet", "HfCl3⁻": "singlet"}, "in_ωB97M-V_eV": {"adiabatic ionisation energy": 7.78, "adiabatic electron affinity": 1.34}}, {"species": "C2H3", "name": "vinyl radical", "spins": {"C2H3": "doublet", "C2H3⁺": "singlet", "C2H3⁻": "singlet"}, "in_ωB97M-V_eV": {"adiabatic ionisation energy": 8.45, "adiabatic electron affinity": 0.7}}], "thresholds": [{"bond dissociation energy at 0 K": "Hf(vinyl)Cl3 → HfCl3 + C2H3", "eV": {"ωB97M-V": 3.75, "PBE0-D3(BJ)": 3.65, "r²SCAN-D4": 3.53, "B2GP-PLYP-D3(BJ)": 3.8, "CCSD(T)": 3.71}, "agreement": "They agree on its sign, and span 0.27 eV (7% of ωB97M-V's).", "of_which_eV": {"zero-point": -0.14, "spin–orbit": 0.05}}, {"dissociative ionisation": "e⁻ + Hf(vinyl)Cl3 → HfCl3⁺ + C2H3 + 2 e⁻", "eV": {"ωB97M-V": 11.53, "PBE0-D3(BJ)": 11.4, "r²SCAN-D4": 11.31, "B2GP-PLYP-D3(BJ)": 11.55, "CCSD(T)": 11.51}, "agreement": "They agree on its sign, and span 0.24 eV (2% of ωB97M-V's).", "of_which_eV": {"zero-point": -0.12, "spin–orbit": 0.03}, "dissociation_energy_of_Hf(vinyl)Cl3⁺_into_these_in_ωB97M-V_eV": 2.09}, {"dissociative ionisation": "e⁻ + Hf(vinyl)Cl3 → HfCl3 + C2H3⁺ + 2 e⁻", "eV": {"ωB97M-V": 12.2, "PBE0-D3(BJ)": 12.35, "r²SCAN-D4": 12.29, "B2GP-PLYP-D3(BJ)": 12.37, "CCSD(T)": 12.33}, "agreement": "They agree on its sign, and span 0.17 eV (1% of ωB97M-V's).", "of_which_eV": {"zero-point": -0.19, "spin–orbit": 0.05}, "dissociation_energy_of_Hf(vinyl)Cl3⁺_into_these_in_ωB97M-V_eV": 2.76}, {"dissociative attachment": "e⁻ + Hf(vinyl)Cl3 → HfCl3⁻ + C2H3", "eV": {"ωB97M-V": 2.41, "PBE0-D3(BJ)": 2.46, "r²SCAN-D4": 2.43, "B2GP-PLYP-D3(BJ)": 2.47, "CCSD(T)": 2.27}, "agreement": "They agree on its sign, and span 0.20 eV (8% of ωB97M-V's).", "of_which_eV": {"zero-point": -0.15, "spin–orbit": 0.03}, "dissociation_energy_of_Hf(vinyl)Cl3⁻_into_these_in_ωB97M-V_eV": 3.34}, {"dissociative attachment": "e⁻ + Hf(vinyl)Cl3 → HfCl3 + C2H3⁻", "eV": {"ωB97M-V": 3.05, "PBE0-D3(BJ)": 3.13, "r²SCAN-D4": 3.07, "B2GP-PLYP-D3(BJ)": 3.2, "CCSD(T)": 3.04}, "agreement": "They agree on its sign, and span 0.16 eV (5% of ωB97M-V's).", "of_which_eV": {"zero-point": -0.16, "spin–orbit": 0.05}, "dissociation_energy_of_Hf(vinyl)Cl3⁻_into_these_in_ωB97M-V_eV": 3.98}, {"ion pair": "e⁻ + Hf(vinyl)Cl3 → HfCl3⁺ + C2H3⁻ + e⁻", "eV": {"ωB97M-V": 10.83, "PBE0-D3(BJ)": 10.88, "r²SCAN-D4": 10.85, "B2GP-PLYP-D3(BJ)": 10.95, "CCSD(T)": 10.85}, "agreement": "They agree on its sign, and span 0.12 eV (1% of ωB97M-V's).", "of_which_eV": {"zero-point": -0.14, "spin–orbit": 0.03}}]}, {"parts": [{"species": "Hf(vinyl)Cl2", "name": "dichloro(vinyl)hafnium", "spins": {"Hf(vinyl)Cl2": "doublet", "Hf(vinyl)Cl2⁺": "singlet", "Hf(vinyl)Cl2⁻": "singlet"}, "in_ωB97M-V_eV": {"adiabatic ionisation energy": 6.92, "adiabatic electron affinity": 1.24}, "notes": ["Hf(vinyl)Cl2 has 1 further Hf–C contact at a bonding distance (2.52 Å) and 1 further Hf–H contact at a bonding distance (2.27 Å)."]}, {"species": "Cl", "name": "chlorine atom", "spins": {"Cl": "doublet", "Cl⁺": "triplet", "Cl⁻": "singlet"}, "in_ωB97M-V_eV": {"adiabatic ionisation energy": 12.99, "adiabatic electron affinity": 3.59}}], "thresholds": [{"bond dissociation energy at 0 K": "Hf(vinyl)Cl3 → Hf(vinyl)Cl2 + Cl", "eV": {"ωB97M-V": 5.24, "PBE0-D3(BJ)": 5.2, "r²SCAN-D4": 5.24, "B2GP-PLYP-D3(BJ)": 5.31, "CCSD(T)": 5.24}, "agreement": "They agree on its sign, and span 0.11 eV (2% of ωB97M-V's).", "of_which_eV": {"zero-point": -0.05, "spin–orbit": -0.03}}, {"dissociative ionisation": "e⁻ + Hf(vinyl)Cl3 → Hf(vinyl)Cl2⁺ + Cl + 2 e⁻", "eV": {"ωB97M-V": 12.16, "PBE0-D3(BJ)": 12.12, "r²SCAN-D4": 12.18, "B2GP-PLYP-D3(BJ)": 12.2, "CCSD(T)": 12.19}, "agreement": "They agree on its sign, and span 0.08 eV (1% of ωB97M-V's).", "of_which_eV": {"zero-point": -0.04, "spin–orbit": -0.05}, "dissociation_energy_of_Hf(vinyl)Cl3⁺_into_these_in_ωB97M-V_eV": 2.72}, {"dissociative ionisation": "e⁻ + Hf(vinyl)Cl3 → Hf(vinyl)Cl2 + Cl⁺ + 2 e⁻", "eV": {"ωB97M-V": 18.23, "PBE0-D3(BJ)": 18.18, "r²SCAN-D4": 18.27, "B2GP-PLYP-D3(BJ)": 18.2, "CCSD(T)": 18.14}, "agreement": "They agree on its sign, and span 0.13 eV (1% of ωB97M-V's).", "of_which_eV": {"zero-point": -0.05, "spin–orbit": 0.0}, "dissociation_energy_of_Hf(vinyl)Cl3⁺_into_these_in_ωB97M-V_eV": 8.79}, {"dissociative attachment": "e⁻ + Hf(vinyl)Cl3 → Hf(vinyl)Cl2⁻ + Cl", "eV": {"ωB97M-V": 4.0, "PBE0-D3(BJ)": 3.92, "r²SCAN-D4": 3.98, "B2GP-PLYP-D3(BJ)": 3.96, "CCSD(T)": 3.84}, "agreement": "They agree on its sign, and span 0.16 eV (4% of ωB97M-V's).", "of_which_eV": {"zero-point": -0.13, "spin–orbit": -0.06}, "dissociation_energy_of_Hf(vinyl)Cl3⁻_into_these_in_ωB97M-V_eV": 4.93}, {"dissociative attachment": "e⁻ + Hf(vinyl)Cl3 → Hf(vinyl)Cl2 + Cl⁻", "eV": {"ωB97M-V": 1.66, "PBE0-D3(BJ)": 1.68, "r²SCAN-D4": 1.67, "B2GP-PLYP-D3(BJ)": 1.8, "CCSD(T)": 1.71}, "agreement": "They agree on its sign, and span 0.14 eV (8% of ωB97M-V's).", "of_which_eV": {"zero-point": -0.05, "spin–orbit": 0.01}, "dissociation_energy_of_Hf(vinyl)Cl3⁻_into_these_in_ωB97M-V_eV": 2.58}, {"ion pair": "e⁻ + Hf(vinyl)Cl3 → Hf(vinyl)Cl2⁺ + Cl⁻ + e⁻", "eV": {"ωB97M-V": 8.58, "PBE0-D3(BJ)": 8.6, "r²SCAN-D4": 8.61, "B2GP-PLYP-D3(BJ)": 8.7, "CCSD(T)": 8.67}, "agreement": "They agree on its sign, and span 0.12 eV (1% of ωB97M-V's).", "of_which_eV": {"zero-point": -0.04, "spin–orbit": -0.01}}]}], "notes": ["In ωB97M-V the lowest dissociative ionisation here is e⁻ + Hf(vinyl)Cl3 → HfCl3⁺ + C2H3 + 2 e⁻, at 11.53 eV. It's the lowest in the other methods too.", "In ωB97M-V the lowest dissociative attachment here is e⁻ + Hf(vinyl)Cl3 → Hf(vinyl)Cl2 + Cl⁻, at 1.66 eV. It's the lowest in the other methods too."]}, "structures": [{"species": "Hf(vinyl)Cl3", "spin": "singlet", "in_ωB97X-D3(BJ)": {"parts": [{"part": "Hf", "count": 1, "Hirshfeld_charge_e": 0.69}, {"part": "vinyl", "count": 1, "distances_Å": {"Hf–C": 2.171}, "Hirshfeld_charge_e": -0.16}, {"part": "Cl", "count": 3, "distances_Å": {"Hf–Cl": 2.326}, "Hirshfeld_charge_e": -0.18}], "angles_degrees": {"C–Hf–Cl": [106, 108], "Cl–Hf–Cl": [111, 112]}, "zero_point_energy_eV": 1.224, "atoms_Å": "Hf 0.000 0.000 0.000; C -2.671 -0.160 -1.483; C -2.130 -0.325 -0.270; H -3.734 -0.303 -1.675; H -2.080 0.126 -2.350; H -2.807 -0.614 0.535; Cl 0.208 1.777 1.486; Cl 0.917 0.476 -2.093; Cl 0.850 -1.962 0.914"}}, {"species": "Hf(vinyl)Cl3⁺", "spin": "doublet", "⟨S²⟩_in_ωB97M-V": 0.75, "starts_relaxed": {"by the learned potential": 24, "by DFT": 3}, "in_ωB97X-D3(BJ)": {"parts": [{"part": "Hf", "count": 1, "Hirshfeld_charge_e": 0.78, "Hirshfeld_spin": 0.09}, {"part": "vinyl", "count": 1, "distances_Å": {"Hf–C": 2.364}, "Hirshfeld_charge_e": 0.46, "Hirshfeld_spin": 0.88}, {"part": "Cl", "count": 3, "distances_Å": {"Hf–Cl": 2.281}, "Hirshfeld_charge_e": -0.08, "Hirshfeld_spin": 0.01}], "angles_degrees": {"C–Hf–Cl": [103, 104], "Cl–Hf–Cl": [114, 115]}, "zero_point_energy_eV": 1.16, "atoms_Å": "Hf 0.000 0.000 0.000; C -1.286 -0.714 -2.725; C -0.451 0.229 -2.310; H -2.259 -0.900 -2.268; H -0.986 -1.398 -3.528; H 0.319 0.793 -2.840; Cl 2.033 -1.035 0.016; Cl -1.731 -1.279 0.775; Cl 0.028 2.149 0.760"}}, {"species": "Hf(vinyl)Cl3⁻", "spin": "doublet", "⟨S²⟩_in_ωB97M-V": 0.75, "starts_relaxed": {"by the learned potential": 24, "by DFT": 3}, "in_ωB97X-D3(BJ)": {"parts": [{"part": "Hf", "count": 1, "Hirshfeld_charge_e": 0.4, "Hirshfeld_spin": 0.79}, {"part": "vinyl", "count": 1, "distances_Å": {"Hf–C": 2.234}, "Hirshfeld_charge_e": -0.4, "Hirshfeld_spin": 0.1}, {"part": "Cl", "count": 3, "distances_Å": {"Hf–Cl": 2.427}, "Hirshfeld_charge_e": -0.33, "Hirshfeld_spin": 0.04}], "angles_degrees": {"C–Hf–Cl": [94, 96, 130], "Cl–Hf–Cl": [101, 141]}, "zero_point_energy_eV": 1.189, "atoms_Å": "Hf 0.000 0.000 0.000; C -2.789 -0.078 -1.644; C -2.187 -0.099 -0.445; H -3.875 -0.124 -1.766; H -2.217 -0.024 -2.569; H -2.878 -0.151 0.405; Cl -0.297 1.416 1.948; Cl 0.745 0.099 -2.305; Cl 1.498 -1.687 0.901"}}], "run_times": ["ωB97X-D3(BJ) relaxations of a neutral species, with its vibrations, and its single points in four functionals and with spin–orbit coupling, and its ions at that structure, its Hartree–Fock orbitals and its dipole in small fields, in PySCF, 2 runs (8 to 9 atoms): 876 to 916 s each on 8 vCPUs (AMD EPYC).", "CCSD(T) in a quadruple-zeta basis, in PySCF, 18 runs (4 to 9 atoms): 78 to 5,270 s each on 16 vCPUs (AMD EPYC, Intel Xeon).", "search over the ions' shapes, conformers and spins, with the learned potential OrbMol-v2, 4 runs (4 to 9 atoms): 16 to 61 s each on 4 vCPUs (AMD EPYC, Intel Xeon).", "ωB97X-D3(BJ) relaxations of a cation, with its vibrations, and its single points in four functionals and with spin–orbit coupling, in PySCF, 2 runs (8 to 9 atoms): 575 to 710 s each on 8 vCPUs (AMD EPYC).", "ωB97X-D3(BJ) relaxations of an anion, with its vibrations, and its single points in four functionals and with spin–orbit coupling, in PySCF, 2 runs (8 to 9 atoms): 924 to 1,250 s each on 8 vCPUs (AMD EPYC).", "ωB97X-D3(BJ) relaxations of a neutral species, with its vibrations, and its single points in four functionals and with spin–orbit coupling, and its ions at that structure, its Hartree–Fock orbitals and its dipole in small fields, in PySCF, 3 runs (1 to 5 atoms): 20 to 545 s each on 4 vCPUs (AMD EPYC).", "ωB97X-D3(BJ) relaxations of a cation, with its vibrations, and its single points in four functionals and with spin–orbit coupling, in PySCF, 3 runs (1 to 5 atoms): 14 to 374 s each on 4 vCPUs (AMD EPYC).", "ωB97X-D3(BJ) relaxations of an anion, with its vibrations, and its single points in four functionals and with spin–orbit coupling, in PySCF, 3 runs (1 to 5 atoms): 13 to 726 s each on 4 vCPUs (AMD EPYC).", "CCSD(T) in a quadruple-zeta basis, in PySCF, 6 runs (1 to 5 atoms): 6 to 20 s each on 4 vCPUs (AMD EPYC).", "search over shapes, conformers and spins, with the learned potential OrbMol-v2 (8 atoms): 24 s on 4 vCPUs (AMD EPYC).", "ωB97X-D3(BJ) relaxations of an anion, with a single point in ωB97M-V, in PySCF (8 atoms): 128 s on 4 vCPUs (AMD EPYC)."]}